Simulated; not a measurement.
{"formula": "SrAgP", "space_group": "P6_3/mmc", "property": "self-trapping of a carrier as a small polaron", "of": {"carrier": "hole"}, "method": {"name": "r²SCAN supercell at one k-point, searched from several distortions in PBEsol, with the carrier's self-interaction avoided by taking its energy from an orbital of the distorted, neutral cell and its forces from a run with a twentieth of it", "program": "VASP 6.6.1, with our DFT code for the permittivities", "known_error": "In 34 cases in oxides and halides, of which only three were free holes, it agreed with measurement on whether a carrier traps itself."}, "notes": ["A starting distortion around a single atom was calculated for Ag and P, and for no other element."], "structure": {"cell": {"a": 4.407, "c": 8.321}, "sites": [["Sr", "2a", 0, 0, 0], ["Ag", "2c", "1/3", "2/3", 0.25], ["P", "2d", "1/3", "2/3", 0.75]], "relaxed_in": "r²SCAN", "starting_structure": "a measured one from the Crystallography Open Database"}, "values": {"trapping_energy_eV": 0.0}, "ground_state": {"method": "r²SCAN", "program": "our DFT code", "energy_above_hull_meV_per_atom": 0, "magnetic_order": "none"}, "notes_on_the_results": {"notes": ["The supercell has 48 atoms, and its images lie 11.3 Å apart. In that cell, at one mean-value k-point, away from Γ, VASP relaxed two starting distortions with PBEsol, in which none bound the hole, and then the likeliest of them with r²SCAN. In r²SCAN, at that k-point, the undistorted cell's highest filled orbital is 50% on Ag and 45% on P, counting only what lies within spheres about the atoms.", "No self-trapped hole was found. From the likeliest starting structure it spread too far to count as localised in both functionals, even when the forces that it exerts on the atoms were artificially increased. So the trapping energy is given as 0. A large polaron, wider than the cell, isn't ruled out.", "The remaining notes are on the crystal's structure and ground state.", "At its size, the gap in r²SCAN is typically 20 to 40% too narrow, by our tests, and can be under half the real one."]}, "run_times": {"this_property": ["Our DFT code, r²SCAN single point (6 atoms, 75 k-points): 5 s on 4 vCPUs (AMD EPYC).", "Our DFT code, r²SCAN DFPT Γ-point phonons, permittivity and Born charges with their ground state (6 atoms, 405 k-points, further k-points of its own for the field's response): 49 s on 16 vCPUs (AMD EPYC)."]}}